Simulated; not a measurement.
{"formula": "Y3Ni2Ge4", "space_group": "C2/m", "property": "orbital make-up of the electronic states", "method": {"name": "r²SCAN, with Löwdin's projections of the states", "program": "our DFT code", "known_error": "In our tests on 61 crystals, our DFT code and VASP agreed within 0.05 eV on a centre and 1 point on a share nine times in ten, but another choice of orbitals often changes a share by 10 to 60% of itself, and typically moves a centre by 0.1 eV, or by 0.3 for an early metal's d and 0.7 for a metal's p."}, "notes": ["Our DFT code projects the states on free atoms' orbitals, made orthogonal by Löwdin's method, and our own script averages over energy, so counts and shares are approximate.", "A shell's centre is the mean energy of the middle 80% of its filled states, over all its element's atoms, and its marks are the means around their 10% and 90% points. Its count includes its share of the bonds, so a formally empty shell has one too.", "Energies are from the Fermi level, and states are counted down to −12 eV, or −17 for Y 4d, Ge 4s and Ge 4p. A shell may have gaps between its marks, so its centre is a mean and needn't be a level. Weight in a distant band can pull a mark far out, and the centre too.", "Densities of states are of both spins, and are converged to about 5%, except beside narrow peaks and in dips. Those at the Fermi level are averaged over about 0.1 eV, so beside a steep edge they take in its tail.", "The rest of the states lies in shells that aren't named, such as most elements' outer s, or in no orbital, as between the atoms. Most metals' empty p shells aren't projected on, so their neighbours' counts and shares take in part of that weight.", "The d shell of Y is wide enough to take in part of the neighbours' states, so its weight in the filled states and at the Fermi level can be too high."], "structure": {"cell": {"a": 10.721, "b": 4.094, "c": 8.101, "beta": 101.28}, "sites": [["Y", "2a", 0, 0, 0], ["Y", "4i", 0.339, 0, 0.3402], ["Ni", "4i", 0.3937, 0, 0.719], ["Ge", "4i", 0.061, 0, 0.3805], ["Ge", "4i", 0.2813, 0, 0.9275]], "relaxed_in": "r²SCAN", "starting_structure": "a calculated one from the Alexandria database"}, "values": {"filled_shells": {"Y 4d": {"electrons_per_atom": 2.0, "centre_eV": -2.44, "lower_mark_eV": -7.8, "upper_mark_eV": -0.3}, "Ni 3d": {"electrons_per_atom": 8.9, "centre_eV": -1.84, "lower_mark_eV": -3.1, "upper_mark_eV": -0.8}, "Ge 4s": {"electrons_per_atom": 1.3, "centre_eV": -8.95, "lower_mark_eV": -11.0, "upper_mark_eV": -4.8}, "Ge 4p": {"electrons_per_atom": 3.1, "centre_eV": -2.95, "lower_mark_eV": -6.2, "upper_mark_eV": -0.7}}, "states_at_the_fermi_level_per_eV_per_atom": 0.38, "mean_states_per_eV_per_atom_in_ranges_from_the_fermi_level": {"−1.5 to 0 eV": 0.84, "−0.3 to 0 eV": 0.58, "0 to 0.3 eV": 0.32, "0 to 1.5 eV": 0.36}, "shares_at_the_fermi_level_percent": {"Y 4d": 38, "Ni 3d": 28, "Ge 4p": 27, "Ge 4s": 2, "the rest": 5}, "states_at_the_fermi_level_per_eV_per_atom_of_its_element": {"Y 4d": 0.43, "Ni 3d": 0.48, "Ge 4s": 0.015, "Ge 4p": 0.23}}, "ground_state": {"method": "r²SCAN", "program": "our DFT code", "energy_above_hull_meV_per_atom": 0, "magnetic_order": "none"}, "notes_on_the_results": {"notes": ["Within 1.5 eV of the Fermi level the density of states, per eV and atom and averaged over about 0.1 eV, is highest (1.46) at the lower end of that range. Within 1.5 eV of the Fermi level it is lowest (0.25) at the upper end of that range."]}, "run_times": {"this_property": ["Our DFT code, r²SCAN single point with density of states (9 atoms, 405 k-points, 2,601-point k-mesh for the density of states): 52 s on 16 vCPUs (AMD EPYC)."]}}